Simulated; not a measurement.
{"material": "Ti(0001) on KMgF₃(110) (cubic perovskite structure)", "family": "metal films on oxides and halides", "design": {"metal": "Ti(0001)", "substrate": "KMgF3(110)"}, "interface": "Ti(0001) on KMgF₃(110) (cubic perovskite structure)", "metal_structure": "hcp", "model": "A clean film on a clean face, at 0 K. It is strained to a common cell with at least six of its atoms to a layer, and never to a smaller one or a multiple of that, even where the two lattices match, so it usually meets the face at many different sites. The work of adhesion is the work to part them, or twice the metal's surface energy if that is less. The contact angle follows from it by the Young–Dupré equation.", "method": "r²SCAN+rVV10 with PAW at 450 eV, in the DFT code. The learned potential PET-MAD searched for the face's reconstruction and the film's placing, and DFT relaxed the lowest that it found, with the ceramic's lower half held and the film's outer layers rigid. There is no dipole correction. Each material's crystal and surface energy, and an insulator's band edges, were calculated once beforehand, and aren't among this design's timed runs.", "check_against_measurements": {"summary": "The work of adhesion was compared with published wetting, mostly read at second hand (Harding 1970, Ogino 1973, Li 1992, Gladkikh 2015, and others). Nearly all is of liquid drops, whose works were divided by 0.78, the median ratio of the liquids' measured tensions to the calculated surface energies. On 46 pairs, changes were 0.73 J/m² off, against 0.84 for predicting none, but changes of substrate alone were no better than predicting none, and Fe, Co and Ni on silica came out about 1 J/m² too low. So the least change is supported only for a change of metal. A single contact angle, fitted to all pairs, does better, at 0.60. Pairs that reacted in the laboratory were left out, though some are allowed here, such as Ti on MgO. The angle was not scored, and the height and the barrier are unchecked. Three pairs that were found later, on Y₂O₃ and BaTiO₃, were missed by 0.4 to 0.6 J/m², and leave those figures nearly as they are. Only 16 of the listed crystals were compared, so the rest are unchecked, as are films of Sb, Bi and compounds.", "properties": {"work of adhesion": {"bar": "missed, with an error in a change of 0.73 J/m² where at most 0.45 was allowed, and 73% of signs right where 80% were needed", "least_change_taken_as_resolved": "0.8 J/m²"}}, "failed": {"a work of adhesion's change between two substrates": "an error in a change of 0.68 J/m², against a bar of 0.45 and 0.60 for predicting no change"}}, "warnings": ["This face is polar, so half of its outermost plane was moved to the slab's other side. A real one may be compensated otherwise."], "caution": "Some of these results are doubtful; see the notes after them.", "work_of_adhesion_J_per_m2": 1.09, "work_to_part_J_per_m2": 1.09, "work_to_part_before_sides_relax_J_per_m2": 1.67, "work_to_part_by_PET_MAD_J_per_m2": 0.99, "given_back_as_sides_relax_J_per_m2": {"film": 0.12, "ceramic": 0.46}, "contact_angle_degrees": 123, "metal_surface_energy_J_per_m2": 2.4, "ceramic_surface_energy_mean_of_both_faces_J_per_m2": 0.98, "first_layer_above_highest_ceramic_atom_angstrom": 1.52, "first_layer_to_nearest_ceramic_atom": {"Ti–F": {"least_angstrom": 1.97, "mean_angstrom": 2.64, "film_atoms": 12, "film_atoms_near_the_least": 6, "near_means_within_angstrom": 0.35}, "Ti–K": {"least_angstrom": 3.48, "mean_angstrom": 3.84, "film_atoms": 12, "film_atoms_near_the_least": 7, "near_means_within_angstrom": 0.35}, "Ti–Mg": {"least_angstrom": 3.16, "mean_angstrom": 3.69, "film_atoms": 12, "film_atoms_near_the_least": 5, "near_means_within_angstrom": 0.35}}, "in_the_top_angstrom_of_a_cell_of_the_bare_face": "1 F and 1 K", "area_angstrom2": 88.8, "film_principal_strains": [0.0417, -0.0432], "angle_as_laid_between_film_shortest_in_plane_bond_and_face_shortest_repeat_degrees": 27.9, "k_mesh": [5, 2, 1], "electron_barrier_with_HSE06_edges_eV": 2.57, "ceramic_HSE06_gap_on_its_mesh_eV": 9.72, "barrier_range_over_the_middle_atoms_eV": 0.35, "barrier_definition": "The bulk's HSE06 conduction edge, lined up on the electrostatic potential at the slab's middle atoms, less the slab's r²SCAN+rVV10 Fermi level. The range is the span of those atoms' line-ups. That span is between single sites of a thin, relaxed slab, and isn't the mean's error. In 173 test designs the innermost atoms alone moved the mean by at most about 0.25 eV.", "bulk_HSE06_and_r2SCAN_edges_seconds_on_16_CPUs": 21, "crystals": ["KMgF₃ is indexed in Pm-3m, with a = 3.962 Å, as DFT relaxed it. It started from the Crystallography Open Database's entry 9006966, which PET-MAD relaxed first."], "structure_relaxed_by_PET_MAD": {"cell_angstrom": [[-5.603, 0.0, 0.0], [0.0, -15.849, 0.0], [0.0, 0.0, 27.877]], "elements": ["F", "F", "F", "F", "K", "K", "K", "K", "Mg", "Mg", "Mg", "Mg", "F", "F", "F", "F", "F", "F", "F", "F", "F", "F", "F", "F", "K", "K", "K", "K", "Mg", "Mg", "Mg", "Mg", "F", "F", "F", "F", "F", "F", "F", "F", "F", "F", "F", "F", "K", "K", "K", "K", "Mg", "Mg", "Mg", "Mg", "F", "F", "F", "F", "F", "F", "F", "F", "Ti", "Ti", "Ti", "Ti", "Ti", "Ti", "Ti", "Ti", "Ti", "Ti", "Ti", "Ti", "Ti", "Ti", "Ti", "Ti", "Ti", "Ti", "Ti", "Ti", "Ti", "Ti", "Ti", "Ti", "Ti", "Ti", "Ti", "Ti", "Ti", "Ti", "Ti", "Ti", "Ti", "Ti", "Ti", "Ti", "Ti", "Ti", "Ti", "Ti", "Ti", "Ti", "Ti", "Ti", "Ti", "Ti", "Ti", "Ti"], "positions_angstrom": [[-1.379, -9.907, 5.5], [-1.379, -5.945, 5.5], [-1.379, -1.983, 5.5], [-1.379, -13.869, 5.5], [-0.12, -11.889, 6.448], [-0.12, -7.927, 6.448], [-0.12, -3.965, 6.448], [-0.12, -0.002, 6.448], [-2.749, -9.907, 6.76], [-2.749, -5.945, 6.76], [-2.749, -1.982, 6.76], [-2.749, -13.869, 6.76], [-2.992, -11.888, 6.668], [-2.992, -7.926, 6.668], [-2.992, -3.963, 6.668], [-2.992, -0.001, 6.668], [-1.559, -9.906, 8.272], [-1.559, -5.944, 8.272], [-1.559, -1.981, 8.272], [-1.559, -13.868, 8.272], [-4.391, -9.906, 7.838], [-4.391, -5.944, 7.838], [-4.391, -1.982, 7.838], [-4.391, -13.868, 7.838], [-2.802, -11.886, 9.455], [-2.802, -7.924, 9.455], [-2.802, -3.962, 9.455], [-2.802, 0.0, 9.455], [0.0, -9.905, 9.455], [0.0, -5.943, 9.455], [0.0, -1.981, 9.455], [0.0, -13.868, 9.455], [0.0, -11.886, 9.455], [0.0, -7.924, 9.455], [0.0, -3.962, 9.455], [0.0, 0.0, 9.455], [-4.186, -9.931, 10.899], [-4.067, -5.881, 10.768], [-4.095, -2.048, 10.794], [-4.18, -13.845, 10.88], [-1.329, -9.969, 11.02], [-1.288, -5.893, 11.105], [-1.295, -2.051, 11.075], [-1.33, -13.781, 10.999], [-5.559, -11.891, 12.134], [-5.623, -7.998, 12.148], [-5.527, -3.936, 12.288], [-5.649, 0.074, 12.121], [-2.755, -9.936, 12.367], [-2.804, -6.03, 12.351], [-2.809, -1.882, 12.324], [-2.761, -13.856, 12.347], [-2.9, -11.891, 12.339], [-2.82, -7.99, 12.163], [-2.752, -3.918, 12.781], [-2.722, 0.046, 12.086], [-4.224, -9.871, 13.886], [-4.511, -6.09, 13.284], [-4.464, -1.699, 13.365], [-4.174, -14.289, 13.759], [-4.28, -11.561, 15.373], [-7.05, -11.873, 15.513], [-5.644, -14.275, 15.339], [-4.024, -17.309, 15.275], [-8.39, -14.468, 15.435], [-7.001, -17.085, 15.554], [-5.428, -19.731, 15.832], [-4.211, -22.12, 15.211], [-8.158, -19.727, 15.012], [-7.054, -22.317, 15.603], [-5.836, -24.974, 15.471], [-8.47, -24.771, 15.394], [-5.632, -10.686, 17.655], [-8.458, -10.628, 17.566], [-7.014, -13.39, 17.68], [-5.547, -15.936, 17.562], [-4.21, -13.27, 17.538], [-8.413, -15.947, 17.683], [-7.063, -18.609, 17.706], [-5.681, -21.382, 17.809], [-4.158, -18.509, 17.775], [-8.548, -21.126, 17.596], [-7.122, -23.949, 17.723], [-4.288, -23.838, 17.566], [-4.238, -11.776, 20.064], [-7.039, -11.776, 20.064], [-5.638, -14.418, 20.064], [-4.238, -17.059, 20.064], [-8.44, -14.418, 20.064], [-7.039, -17.059, 20.064], [-5.638, -19.7, 20.064], [-4.238, -22.342, 20.064], [-8.44, -19.7, 20.064], [-7.039, -22.342, 20.064], [-5.638, -24.983, 20.064], [-8.44, -24.983, 20.064], [-5.638, -10.896, 22.377], [-8.44, -10.896, 22.377], [-7.039, -13.537, 22.377], [-5.638, -16.178, 22.377], [-4.238, -13.537, 22.377], [-8.44, -16.178, 22.377], [-7.039, -18.82, 22.377], [-5.638, -21.461, 22.377], [-4.238, -18.82, 22.377], [-8.44, -21.461, 22.377], [-7.039, -24.103, 22.377], [-4.238, -24.103, 22.377]]}, "structure_relaxed_by_DFT": {"cell_angstrom": [[-5.603, 0.0, 0.0], [0.0, -15.849, 0.0], [0.0, 0.0, 27.877]], "elements": ["F", "F", "F", "F", "K", "K", "K", "K", "Mg", "Mg", "Mg", "Mg", "F", "F", "F", "F", "F", "F", "F", "F", "F", "F", "F", "F", "K", "K", "K", "K", "Mg", "Mg", "Mg", "Mg", "F", "F", "F", "F", "F", "F", "F", "F", "F", "F", "F", "F", "K", "K", "K", "K", "Mg", "Mg", "Mg", "Mg", "F", "F", "F", "F", "F", "F", "F", "F", "Ti", "Ti", "Ti", "Ti", "Ti", "Ti", "Ti", "Ti", "Ti", "Ti", "Ti", "Ti", "Ti", "Ti", "Ti", "Ti", "Ti", "Ti", "Ti", "Ti", "Ti", "Ti", "Ti", "Ti", "Ti", "Ti", "Ti", "Ti", "Ti", "Ti", "Ti", "Ti", "Ti", "Ti", "Ti", "Ti", "Ti", "Ti", "Ti", "Ti", "Ti", "Ti", "Ti", "Ti", "Ti", "Ti", "Ti", "Ti"], "positions_angstrom": [[-1.379, -9.907, 5.5], [-1.379, -5.945, 5.5], [-1.379, -1.983, 5.5], [-1.379, -13.869, 5.5], [-0.12, -11.889, 6.448], [-0.12, -7.927, 6.448], [-0.12, -3.965, 6.448], [-0.12, -0.002, 6.448], [-2.749, -9.907, 6.76], [-2.749, -5.945, 6.76], [-2.749, -1.982, 6.76], [-2.749, -13.869, 6.76], [-2.992, -11.888, 6.668], [-2.992, -7.926, 6.668], [-2.992, -3.963, 6.668], [-2.992, -0.001, 6.668], [-1.559, -9.906, 8.272], [-1.559, -5.944, 8.272], [-1.559, -1.981, 8.272], [-1.559, -13.868, 8.272], [-4.391, -9.906, 7.838], [-4.391, -5.944, 7.838], [-4.391, -1.982, 7.838], [-4.391, -13.868, 7.838], [-2.802, -11.886, 9.455], [-2.802, -7.924, 9.455], [-2.802, -3.962, 9.455], [-2.802, 0.0, 9.455], [0.0, -9.905, 9.455], [0.0, -5.943, 9.455], [0.0, -1.981, 9.455], [0.0, -13.868, 9.455], [0.0, -11.886, 9.455], [0.0, -7.924, 9.455], [0.0, -3.962, 9.455], [0.0, 0.0, 9.455], [-4.176, -9.927, 10.832], [-4.048, -5.878, 10.707], [-4.059, -2.041, 10.71], [-4.166, -13.853, 10.817], [-1.333, -9.966, 10.975], [-1.285, -5.889, 11.045], [-1.283, -2.042, 11.018], [-1.332, -13.778, 10.961], [-5.601, -11.888, 12.168], [-5.606, -7.994, 12.146], [-5.523, -3.92, 12.255], [-5.632, 0.097, 12.096], [-2.789, -9.927, 12.317], [-2.79, -6.016, 12.326], [-2.79, -1.89, 12.283], [-2.79, -13.864, 12.31], [-2.942, -11.888, 12.215], [-2.832, -7.978, 12.066], [-2.786, -3.911, 12.674], [-2.727, 0.041, 12.007], [-4.194, -9.863, 13.885], [-4.494, -6.065, 13.262], [-4.434, -1.671, 13.287], [-4.186, -14.257, 13.752], [-4.206, -11.588, 15.357], [-7.014, -11.821, 15.564], [-5.634, -14.237, 15.361], [-4.139, -17.276, 15.224], [-8.389, -14.354, 15.433], [-7.052, -17.01, 15.547], [-5.575, -19.673, 15.73], [-4.17, -22.07, 15.201], [-8.223, -19.709, 15.036], [-7.038, -22.347, 15.586], [-5.756, -24.974, 15.467], [-8.413, -24.806, 15.396], [-5.583, -10.683, 17.648], [-8.446, -10.619, 17.586], [-7.015, -13.427, 17.689], [-5.566, -15.944, 17.569], [-4.208, -13.229, 17.536], [-8.473, -15.953, 17.649], [-7.082, -18.588, 17.684], [-5.622, -21.362, 17.745], [-4.174, -18.517, 17.669], [-8.481, -21.128, 17.597], [-7.056, -23.978, 17.711], [-4.229, -23.774, 17.512], [-4.233, -11.818, 20.026], [-7.035, -11.818, 20.026], [-5.634, -14.46, 20.026], [-4.233, -17.101, 20.026], [-8.436, -14.46, 20.026], [-7.035, -17.101, 20.026], [-5.634, -19.742, 20.026], [-4.233, -22.384, 20.026], [-8.436, -19.742, 20.026], [-7.035, -22.384, 20.026], [-5.634, -25.025, 20.026], [-8.436, -25.025, 20.026], [-5.634, -10.938, 22.339], [-8.436, -10.938, 22.339], [-7.035, -13.579, 22.339], [-5.634, -16.22, 22.339], [-4.233, -13.579, 22.339], [-8.436, -16.22, 22.339], [-7.035, -18.862, 22.339], [-5.634, -21.503, 22.339], [-4.233, -18.862, 22.339], [-8.436, -21.503, 22.339], [-7.035, -24.145, 22.339], [-4.233, -24.145, 22.339]]}, "notes_on_the_results": {"warnings": ["The ceramic's top, from which the height is taken, is at its highest F, and 0.48 Å above the bare face's. Of the atoms in its outer 1 Å, 3 of 5 F have risen by 0.34 to 0.48 Å, 2 of 5 F have sunk by 0.12 to 0.15 Å and 4 of 4 K have sunk by 0.20 to 0.36 Å."]}, "run_times": ["search of a film's placings with PET-MAD (108 atoms): 83 s on 16 vCPUs (Intel Xeon).", "r²SCAN+rVV10 relaxation of a slab, 5 runs (48 to 108 atoms): 79 to 728 s each on 16 vCPUs (AMD EPYC, Intel Xeon).", "r²SCAN+rVV10 levels of a slab (108 atoms): 82 s on 16 vCPUs (AMD EPYC)."]}